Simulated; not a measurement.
{"formula": "EuMgH4", "space_group": "Cmc2_1", "property": "magnetic ground state among collinear orders", "method": {"name": "r²SCAN", "program": "dft", "known_error": "On compounds whose moments are Eu's in our tests, it told rightly whether a magnet has a net moment or is an antiferromagnet in 40 of 65, gave a net moment to 25 of the 51 antiferromagnets, and gave moments to all 6 that have no magnetic order. Its competing phases and elements may have used one too. Put on one zero, their energies agreed within 0.13 meV per atom in nine of ten, but about one magnetic run in fifty ended in another state."}, "notes": ["The moments are spins alone, and a site's is that within a sphere whose radius is about 0.4 of its atom's shortest bond.", "r²SCAN can make the volume of a compound of divalent Eu 5% too small.", "r²SCAN puts europium's filled 4f states too high, so the real gap may be much wider than r²SCAN's."], "caution": "Some of these results are doubtful; see the notes after them.", "values": {"magnetic_order": "ferromagnetic", "kind_of_order_is_decided_in_this_method": true, "net_moment_μB_per_formula_unit": 7.0, "magnetisation_T": 1.16, "site_moments_μB": {"Eu": 6.63}, "list_of_orders": [{"order": "parallel spins", "energy_meV_per_magnetic_atom": 0}, {"order": "spins opposed in none of the Eu–Eu pairs at 3.86 Å, 1/4 at 4.25 Å, 1/4 at 4.84 Å and half at 6.83 Å", "energy_meV_per_magnetic_atom": 4.3}, {"order": "spins opposed in none of the Eu–Eu pairs at 3.86 Å, none at 4.25 Å, all at 4.84 Å and all at 6.83 Å", "energy_meV_per_magnetic_atom": 5.4}, {"order": "spins opposed in none of the Eu–Eu pairs at 3.86 Å, half at 4.25 Å, half at 4.84 Å and none at 6.83 Å", "energy_meV_per_magnetic_atom": 7.3}, {"order": "spins opposed in all of the Eu–Eu pairs at 3.86 Å, half at 4.25 Å, none at 4.84 Å and half at 6.83 Å", "energy_meV_per_magnetic_atom": 12.3}]}, "structure": {"cell": {"a": 3.863, "b": 13.105, "c": 5.542}, "sites": [["Eu", "4a", 0, 0.1516, 0], ["Mg", "4a", 0, 0.4163, 0.0505], ["H", "4a", 0, 0.068, 0.5965], ["H", "4a", 0, 0.2971, 0.2522], ["H", "4a", 0, 0.3322, 0.7725], ["H", "4a", 0, 0.4555, 0.4028]], "relaxed_in": "r²SCAN", "starting_structure": "a calculated one from the Materials Project"}, "ground_state": {"method": "r²SCAN", "program": "dft", "energy_above_hull_meV_per_atom": 0}, "notes_on_the_results": {"notes": ["By their coarse meshes of k-points, the list's energies can be several meV off.", "Learned potentials relaxed some other structures of this formula and put them higher, and DFT didn't calculate them, so one may still be lower.", "This is the lowest state found from ten collinear starts. The list's distances and energies, per Eu, are from rougher runs with fewer k-points, on the structure relaxed from parallel spins. With the full k-points, and relaxed only where that promised a gain, the best other state of short period lies 5.4 meV per Eu higher. An order that turns over less often, as with two layers up and two down, lies closer to parallel spins, at +4.3 meV per Eu with the full k-points, but isn't counted as the best other state. The list leaves out further states, from +8.1 up."]}}